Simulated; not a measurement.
{"formula": "YZrAu4", "space_group": "P4/mmm", "property": "electric field gradients and quadrupole couplings", "method": {"name": "r²SCAN", "program": "dft", "known_error": "These runs use's own PAW data, which differ from the ground state's."}, "notes": ["The gradients are for atoms at rest. Vzz is the tensor's principal value of largest size. A coupling is the size of eQVzz/h, for the isotope's tabulated quadrupole moment Q (Stone, IAEA, INDC(NDS)-0833, 2021). A site's number counts its element's sites in the structure's order.", "Spin–orbit coupling is left out, which can move the gradients at and beside Au. In our tests it moved some heavy elements' by next to nothing, and Bi's in Bi₂Se₃ by over half."], "caution": "Some of these results are doubtful; see the notes after them.", "structure": {"cell": {"a": 3.642, "c": 8.92}, "sites": [["Y", "1a", 0, 0, 0], ["Zr", "1d", 0.5, 0.5, 0.5], ["Au", "2g", 0, 0, 0.3395], ["Au", "2h", 0.5, 0.5, 0.1741]], "relaxed_in": "r²SCAN", "starting_structure": "a calculated one from the Open Quantum Materials Database"}, "values": {"sites": {"Y": {"Vzz_1e21_V_per_m2": -0.87, "asymmetry": 0.0}, "Zr": {"Vzz_1e21_V_per_m2": -3.55, "asymmetry": 0.0, "isotope": "91Zr", "quadrupole_coupling_size_MHz": 15.1, "highest_NQR_line_MHz": 4.53}, "Au1": {"Vzz_1e21_V_per_m2": -5.64, "asymmetry": 0.0, "Vzz_axis": "along c (along its bonds to Au and Y)", "isotope": "197Au", "quadrupole_coupling_size_MHz": 74.6, "highest_NQR_line_MHz": 37.3}, "Au2": {"Vzz_1e21_V_per_m2": -12.8, "asymmetry": 0.0, "Vzz_axis": "along c (along its bonds to Au and Zr)", "isotope": "197Au", "quadrupole_coupling_size_MHz": 169, "highest_NQR_line_MHz": 84.7}}}, "ground_state": {"method": "r²SCAN", "program": "dft", "energy_above_hull_meV_per_atom": 4, "magnetic_order": "none"}, "notes_on_the_results": {"notes": ["By Löwdin's projections in the DFT code, Au1's d orbitals hold 9.59 electrons, and dxy + dx²−y² − (dxz + dyz)/2 − dz² is +0.01, with z along the axis of Vzz; Au2's d orbitals hold 9.61 electrons, and dxy + dx²−y² − (dxz + dyz)/2 − dz² is +0.04, with z along the axis of Vzz. These counts move charge from anions to cations, so they compare only between sites with like neighbours, and to about 0.03 electron. A positive imbalance makes Vzz more positive, but uneven p orbitals, which aren't counted, often outweigh it.", "The gradient at Au1 and Au2 is less sure than the known error says. Those of linear gold(I) were 11 to 38% too small, and those of square-planar gold(III) up to 1.9 mm/s off, most of all where the measured one is near zero.", "At Y and Zr, a coarser mesh of k-points may change the gradient by up to a quarter, or by 0.04 × 10²¹ V/m² where it is small."]}, "run_times": {"this_property": ["r²SCAN single point with electric field gradients (6 atoms, 3,388 k-points): 42 s on 4 vCPUs (Intel Xeon).", "r²SCAN single point with electric field gradients on a coarser k-mesh as a check (6 atoms, 1,568 k-points): 25 s on 4 vCPUs (Intel Xeon).", "r²SCAN single point (6 atoms, 726 k-points): 15 s on 4 vCPUs (AMD EPYC).", "Together these used 5.5 vCPU-minutes."]}}